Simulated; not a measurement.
{"formula": "CuAu4Sn", "space_group": "Pmmm", "property": "relaxed structure and formation energy", "method": {"name": "r²SCAN", "program": "dft", "known_error": "On alloys and other crystals with few anions or none in our tests, it missed measured formation enthalpies by 0.05 eV per atom and volumes by 1.5% on average. Its competing phases and elements may have used any of our builds. Put on one zero, their energies agreed within 0.13 meV per atom in nine of ten, but about one magnetic run in fifty ended in another state."}, "notes": ["A learned potential took the relaxation's first steps, and DFT finished it. No distortion of lower symmetry was looked for, except any that an order of spins or orbitals brings, so the crystal may be unstable against one.", "The values with spin–orbit coupling rest on a further run, with no atom moved. All the others leave it out.", "The hull is built from a list of measured and predicted phases of these elements, in the same method. Most of those were relaxed by a learned potential and then loosely by DFT, which in a few left the potential's cell as it was.", "In our tests the cohesive energies of 22 transition metals missed by 0.4 eV per atom on average, and a compound carries its elements' errors in proportion.", "The states at the Fermi level are averaged over about 0.1 eV.", "A label such as Au1 counts that element's sites, in the structure's order.", "The formation energy is relative to fcc Cu, fcc Au and grey Sn.", "Our list of phases has no other structure of this formula, so none was compared.", "r²SCAN puts grey tin, the reference for Sn, about 0.1 eV per atom too far below white tin, the metal (against the real difference in Mehl et al., arXiv:2010.07168). So a metal's formation energy can be about 0.1 eV too high for each Sn atom, as our fit to measured intermetallics also finds, with a wide scatter. That changes its energy above the hull only where elemental Sn is a competing phase."], "caution": "Some of these results are doubtful; see the notes after them.", "values": {"formation_energy_eV_per_atom": 0.022, "energy_above_hull_meV_per_atom": 89, "cohesive_energy_eV_per_atom": 3.45, "band_gap_eV": 0.0, "states_at_fermi_level_per_eV_per_atom": 0.28, "unenhanced_sommerfeld_coefficient_mJ_per_K2_per_mol_of_atoms": 0.65, "density_g_per_cm3": 15.01, "volume_Å3_per_atom": 17.89, "magnetic_order": "none", "formation_energy_with_spin_orbit_eV_per_atom": 0.029, "band_gap_with_spin_orbit_eV": 0.0, "states_at_fermi_level_with_spin_orbit_per_eV_per_atom": 0.29, "dimensions_of_bonding": 3, "is_polar": false, "nearest_neighbours_Å": {"Cu–Au": 2.68, "Au–Au": 2.85, "Au–Sn": 3.04}, "neighbours": {"Cu": "10 Au (8 at 2.68 and 2 at 3.21 Å) and 2 Cu at 3.07 Å", "Au1": "8 Au (4 at 2.89, 2 at 3.07 and 2 at 3.34 Å), 4 Sn at 3.04 Å and 1 Cu at 3.21 Å", "Au2": "4 Cu at 2.68 Å and 7 Au (1 at 2.85, 4 at 2.89 and 2 at 3.07 Å)", "Sn": "8 Au at 3.04 Å and 4 Sn (2 at 3.07 and 2 at 3.34 Å)"}, "lowest_mixture_of_other_formulas": [{"formula": "CuAu2", "space_group": "I4/mmm", "share_of_atoms": 0.5, "formation_energy_eV_per_atom": -0.046, "structure_is_from": "Alexandria"}, {"formula": "AuSn", "space_group": "P6_3/mmc", "share_of_atoms": 0.333, "formation_energy_eV_per_atom": -0.13, "structure_is_from": "the Materials Project"}, {"formula": "Au", "share_of_atoms": 0.167}], "energy_above_that_mixture_meV_per_atom": 89}, "structure": {"cell": {"a": 3.071, "b": 3.342, "c": 10.455}, "sites": [["Cu", "1a", 0, 0, 0], ["Au", "2q", 0, 0, 0.3068], ["Au", "2t", 0.5, 0.5, 0.1363], ["Sn", "1h", 0.5, 0.5, 0.5]], "relaxed_in": "r²SCAN", "before_relaxation": {"source": "a calculated one from the Alexandria database", "space_group": "Pmmm", "cell": {"a": 3.214, "b": 3.368, "c": 10.272}, "sites": [["Cu", "1a", 0, 0, 0], ["Au", "2q", 0, 0, 0.3082], ["Au", "2t", 0.5, 0.5, 0.1384], ["Sn", "1h", 0.5, 0.5, 0.5]]}}, "notes_on_the_results": {"notes": ["In a separate calculation of its elastic constants at 0 K, a strain lowered the structure's energy, so it came out mechanically unstable. These values are for it undistorted.", "No lower state came from starting with parallel spins."]}, "run_times": {"relaxation_and_ground_state": ["The learned potential PET-MAD, first guess at the structure, which DFT may not use (6 atoms): 8 s on 4 vCPUs (AMD EPYC).", "r²SCAN single point, 5 runs (6 atoms): from 10 s (100 k-points, spin-polarised) to 18 s (792 k-points) on 4 vCPUs (AMD EPYC), summing to 67 s.", "r²SCAN relaxation (6 atoms, 360 k-points, 9 steps): 29 s on 4 vCPUs (AMD EPYC).", "r²SCAN relaxation (6 atoms, 792 k-points, 8 steps): 18 s on 16 vCPUs (AMD EPYC).", "r²SCAN single point with band energies (6 atoms, 420 k-points, bands at 366 k-points): 8 s on 16 vCPUs (AMD EPYC).", "r²SCAN single point with density of states (6 atoms, 200 k-points, 1,600-point k-mesh for the density of states): 22 s on 4 vCPUs (AMD EPYC).", "r²SCAN+SOC single point with density of states (6 atoms, 200 k-points, 1,600-point k-mesh for the density of states): 21 s on 16 vCPUs (AMD EPYC).", "Together these used 21 vCPU-minutes."]}}